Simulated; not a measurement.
{"formula": "YAu2Si2", "space_group": "P4/nmm", "property": "plasma frequency and Fermi velocity", "method": {"name": "r²SCAN", "program": "The DFT code and BoltzTraP2 26.3.1", "known_error": "In our tests on 28 metals, its plasma frequencies missed the measured ones by 13% in the median and were mostly too high, most of all in the magnets Fe and FeSn, at 1.7 and 2.6 times the measured."}, "notes": ["BoltzTraP2 interpolated the bands from 4752 irreducible k-points. The sums over the Fermi surface are at 300 K, without spin–orbit coupling. The plasma frequency is Drude's, unscreened. All electrons are taken to have one mean free path λ, which isn't calculated. Correlations that make electrons heavier are left out."], "values": {"plasma_frequency_eV": 3.8, "rms_fermi_velocity_1e5_m_per_s": 6.15, "resistivity_times_mean_free_path_1e-16_ohm_m2": 22.4, "lowest_plasma_frequency_eV": 2.44, "highest_plasma_frequency_eV": 4.32, "resistivity_times_mean_free_path_along_best_axis_1e-16_ohm_m2": 18.0, "resistivity_times_mean_free_path_along_worst_axis_1e-16_ohm_m2": 42.9}, "structure": {"origin_choice": 2, "cell": {"a": 4.186, "c": 10.6}, "sites": [["Y", "2c", 0.25, 0.25, 0.24], ["Au", "2a", 0.75, 0.25, 0], ["Au", "2c", 0.25, 0.25, 0.636], ["Si", "2b", 0.75, 0.25, 0.5], ["Si", "2c", 0.25, 0.25, 0.8632]], "relaxed_in": "r²SCAN", "starting_structure": "a calculated one from the Alexandria database"}, "ground_state": {"method": "r²SCAN", "program": "dft", "energy_above_hull_meV_per_atom": 59, "magnetic_order": "none"}, "notes_on_the_results": {"notes": ["The plasma frequency is 4.32 eV in the ab plane and 2.44 along c, with a root mean square of 3.80. On their own k-mesh, these sums have 0.27 states per eV and atom at the Fermi level.", "The resistivity times λ is 18.0 × 10⁻¹⁶ Ω m² in the ab plane and 42.9 along c, with a harmonic mean of 22.4.", "The remaining notes are on the crystal's structure and ground state.", "Another structure of this formula, one from the Materials Project in space group I4/mmm, lies 52 meV per atom below the crystal."]}, "run_times": {"this_property": ["r²SCAN single point with band energies (10 atoms, 256 k-points, bands at 50 k-points): 18 s on 4 vCPUs (Intel Xeon).", "r²SCAN single point with band energies, 13 runs (10 atoms, 256 k-points): from 7 s (bands at 126 k-points) to 45 s (bands at 1,584 k-points) on 16 vCPUs, summing to 4.5 min.", "BoltzTraP2, band interpolation and Boltzmann transport, 5 runs (10 atoms): from 4 s (4 bands, 50 irreducible k-points) to 23 s (5 bands, 1,768 irreducible k-points) on 4 vCPUs (AMD EPYC), summing to 45 s.", "BoltzTraP2, band interpolation and Boltzmann transport (10 atoms, 5 bands, 4,752 irreducible k-points): 1.8 min on 32 vCPUs (AMD EPYC).", "Together these used 2.2 vCPU-hours."]}}